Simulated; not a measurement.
{"material": "amorphous Hf₈₅La₁₅ oxide", "nominal_atomic_percent": {"Hf": 29.06, "La": 5.13, "O": 65.81}, "how_its_cells_were_made": "The learned potential PET-MAD-S 1.6 cooled 6 melts of about 100 atoms (starting temperature 4300 to 4500 K) at 94 to 98 K/ps, with its pressure corrected to DFT's, to 45% of their starting temperature, and then to 300 K in a few ps. VASP, in r²SCAN+rVV10 without spin, then relaxed each glass's atoms and volume at 0 K. Springs kept the hot anions from pairing. So fast a quench leaves more disorder than a real glass has, and the composition may really crystallise or unmix.", "cell": "Number 4 of 6. One cell's values scatter about the glass's.", "atoms_in_the_cell": {"Hf": 29, "La": 4, "O": 64}, "structure": {"method": "A learned potential's quench, last relaxed in r²SCAN+rVV10 by our DFT code.", "cubic_cell_side_angstrom": 10.876, "positions_angstrom": {"Hf": [[9.78, 0.18, 8.04], [1.17, 4.74, 0.59], [9.49, 7.84, 8.78], [0.35, 6.33, 3.99], [5.12, 10.35, 0.01], [8.51, 7.59, 5.2], [3.69, 5.97, 10.31], [0.66, 9.19, 5.85], [4.29, 4.98, 7.04], [1.68, 2.43, 2.92], [10.26, 2.03, 0.46], [8.28, 9.61, 0.43], [3.63, 7.95, 6.02], [0.22, 7.84, 0.89], [2.46, 9.44, 2.68], [1.11, 5.12, 7.66], [6.67, 6.93, 0.04], [8.78, 4.76, 9.48], [6.91, 2.24, 7.4], [4.46, 1.46, 4.26], [10.08, 3.59, 5.43], [10.03, 10.63, 3.26], [7.38, 10.73, 5.14], [8.74, 5.17, 2.19], [1.62, 1.98, 6.69], [6.66, 4.4, 4.9], [6.26, 8.04, 8.05], [4.26, 0.21, 7.41], [5.79, 9.03, 2.85]], "La": [[1.64, 9.94, 9.4], [7.02, 1.9, 1.89], [3.62, 2.65, 9.93], [3.88, 5.3, 2.84]], "O": [[9.38, 9.77, 5.06], [2.66, 3.76, 7.02], [7.89, 5.8, 5.64], [5.2, 9.35, 6.9], [5.41, 1.44, 8.53], [7.61, 6.57, 8.98], [9.03, 7.7, 10.8], [1.53, 9.58, 0.91], [5.21, 6.84, 6.89], [3.38, 4.34, 0.69], [8.75, 0.71, 0.6], [10.51, 5.91, 1.27], [8.15, 3.07, 5.76], [0.95, 10.05, 4.02], [6.66, 10.39, 1.41], [3.95, 10.11, 9.3], [3.44, 3.07, 3.6], [5.78, 3.69, 6.69], [3.25, 1.11, 5.82], [8.95, 3.2, 1.6], [0.54, 5.15, 5.68], [6.6, 9.08, 10.02], [6.99, 8.8, 4.5], [1.4, 2.66, 0.84], [10.44, 7.49, 5.66], [2.55, 1.18, 8.32], [9.79, 9.31, 1.82], [0.46, 7.99, 9.77], [8.32, 0.79, 3.67], [0.7, 2.39, 4.75], [0.36, 0.41, 6.64], [10.79, 0.99, 9.57], [5.04, 7.25, 9.55], [1.9, 7.61, 5.1], [4.75, 5.27, 4.98], [5.79, 0.96, 6.0], [9.34, 6.92, 3.42], [4.08, 8.45, 3.93], [6.95, 5.04, 3.0], [1.26, 7.69, 2.71], [4.99, 1.38, 0.47], [10.35, 3.9, 10.39], [2.91, 0.63, 3.01], [10.66, 9.22, 7.72], [7.77, 5.22, 0.3], [2.55, 9.44, 6.87], [4.58, 4.61, 9.02], [1.91, 4.78, 9.51], [5.04, 6.24, 0.98], [2.07, 6.65, 0.46], [9.93, 4.51, 3.7], [8.12, 0.6, 7.0], [8.08, 8.31, 7.16], [8.96, 9.82, 9.39], [5.74, 10.87, 3.67], [1.53, 4.65, 2.74], [8.0, 3.12, 8.82], [0.07, 3.24, 7.31], [6.01, 2.7, 3.86], [2.71, 6.41, 7.32], [0.02, 1.26, 2.31], [4.22, 9.35, 1.47], [7.08, 7.98, 1.68], [10.16, 5.87, 8.37]]}}, "density": {"method": "The volume that VASP's r²SCAN+rVV10 gave after the learned potential's quench.", "known_error": "It was 4% from the measured density (root mean square) in 45 oxide glasses and dense films.", "g_per_cm3": 8.72}, "thermal_conductivity": {"method": "Calculated by the harmonic theory of Allen and Feldman, in r²SCAN+rVV10 without spin, by our plane-wave PAW DFT code. That relaxed the cell's atoms again at its volume, to 0.003 eV/Å, and found its force constants by perturbation theory, at 500 eV and Γ. They were interpolated to 4×4×4 wavevectors, with the long-ranged forces of the Born charges. A mode's diffusivity sums its couplings to the others by the heat flux, and we gave that sum's delta function a Gaussian's standard deviation of 1.1 meV, which is four spacings of the lower half of the modes. The modes have Bose–Einstein statistics, and the structure is frozen at every temperature. Anharmonicity, the long free paths of sound waves, any electrons' heat and a film's interfaces are left out.", "known_error": "It usually reads low, and it failed its check on films. For about 55 bulk oxide glasses at room temperature, it gave a median 0.8 of the measured value, and 0.65 to 1.1 for eight in ten. About a quarter of those were measured as diffusivities, which we multiplied by our own heat capacities. For 19 oxide and nitride films the median was 0.8 too, but that range was 0.5 to 1.6, and it predicted the changes between one laboratory's films no better than assuming none. In–Zn and In–Ga–Zn oxides read 0.45 to 0.75, and no oxide of Hf or Zr could be checked. Other temperatures are nearly unchecked, and the cold values can be much lower still, as Si₃N₄'s was at 100 K.", "at_300_k_w_per_m_k": 0.789, "along_x_y_and_z_at_300_k_w_per_m_k": [0.823, 0.768, 0.777], "by_temperature_w_per_m_k": {"100 K": 0.403, "150 K": 0.546, "200 K": 0.654, "250 K": 0.733, "300 K": 0.789, "400 K": 0.86, "500 K": 0.899, "600 K": 0.922}}, "dielectric_response": {"method": "Perturbation theory in r²SCAN+rVV10 by our DFT code, on a shifted 2×2×2 mesh, with the ions' part from the harmonic modes at Γ. One soft mode can dominate that part in a cell.", "known_error": "These weren't themselves checked against measurements. In 356 oxide cells both constants were a median 2% above those of a method in VASP, whose static constant erred by about 25% against measured oxides. That one was 1.6 to 1.8 times too high for five of nine films with much La or Zr, and only 0.4 to 0.6 of the four highest measured constants, those of Nb₂O₅, SrTa₂O₆, LaLuO₃ and a bismuth borate.", "electronic_dielectric_constant": 4.21, "static_dielectric_constant": 17.3, "mean_born_charges_e": {"Hf": 4.92, "La": 4.24, "O": -2.49}}, "run_times": ["r²SCAN+rVV10 relaxation, perturbation theory with a field and Allen–Feldman sums in our DFT code (97 atoms): 531 s on 16 vCPUs (AMD EPYC)."]}